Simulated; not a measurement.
{"formula": "La4Co3In16", "space_group": "P4/mmm", "property": "relaxed structure and formation energy", "method": {"name": "r²SCAN", "program": "dft", "known_error": "On magnetic metals in our tests, it missed measured formation enthalpies by 0.08 eV per atom and volumes by 2% on average. Its competing phases and elements may have used any of our builds. Put on one zero, their energies agreed within 0.13 meV per atom in nine of ten, but about one magnetic run in fifty ended in another state."}, "notes": ["A learned potential took the relaxation's first steps, and DFT finished it. No distortion of lower symmetry was looked for, except any that an order of spins or orbitals brings, so the crystal may be unstable against one.", "The hull is built from a list of measured and predicted phases of these elements, in the same method. Most of those were relaxed by a learned potential and then loosely by DFT, which in a few left the potential's cell as it was.", "In our tests the cohesive energies of 22 transition metals missed by 0.4 eV per atom on average, and a compound carries its elements' errors in proportion.", "The states at the Fermi level are averaged over about 0.1 eV.", "A label such as Co1 counts that element's sites, in the structure's order.", "The formation energy is relative to double hcp La, ferromagnetic fcc Co (lower in r²SCAN than its usual form) and tetragonal In.", "Our list of phases has no other structure of this formula, so none was compared.", "r²SCAN puts the magnetic metals Cr, Fe and Co too low in energy beside many of their compounds, so one that has been made can seem unstable, most of all where that element is among its competing phases. In our tests, the formation energies of CoSb, Co₂P, Zr₂Co, HfCo₂, FeGe, FeSi and Cr₃Si lay about 0.1 to 0.2 eV per atom above measured ones, but those of Pt's alloys with Cr or Fe (CrPt₃, FePt, FePt₃ and Fe₃Pt) lay about as far below."], "caution": "Some of these results are doubtful; see the notes after them.", "structure": {"cell": {"a": 6.663, "c": 12.37}, "sites": [["La", "4i", 0, 0.5, 0.1968], ["Co", "1a", 0, 0, 0], ["Co", "2e", 0, 0.5, 0.5], ["In", "2g", 0, 0, 0.2113], ["In", "2h", 0.5, 0.5, 0.1939], ["In", "4j", 0.2724, 0.2724, 0], ["In", "8r", 0.25, 0.25, 0.3851]], "relaxed_in": "r²SCAN", "before_relaxation": {"source": "a calculated one from the Alexandria database", "space_group": "P4/mmm", "cell": {"a": 6.686, "c": 12.45}, "sites": [["La", "4i", 0, 0.5, 0.1966], ["Co", "1a", 0, 0, 0], ["Co", "2e", 0, 0.5, 0.5], ["In", "2g", 0, 0, 0.2105], ["In", "2h", 0.5, 0.5, 0.1954], ["In", "4j", 0.2723, 0.2723, 0], ["In", "8r", 0.2502, 0.2502, 0.385]]}}, "values": {"formation_energy_eV_per_atom": -0.391, "energy_above_hull_meV_per_atom": 29, "cohesive_energy_eV_per_atom": 3.36, "band_gap_eV": 0.0, "states_at_fermi_level_per_eV_per_atom": 0.27, "unenhanced_sommerfeld_coefficient_mJ_per_K2_per_mol_of_atoms": 0.64, "density_g_per_cm3": 7.77, "volume_Å3_per_atom": 23.88, "magnetic_order": "antiferromagnetic", "kind_of_order_is_decided_in_this_method": true, "net_moment_μB_per_formula_unit": 0.0, "dimensions_of_bonding": 3, "is_polar": false, "nearest_neighbours_Å": {"Co–In": 2.57, "In–In": 2.84, "La–In": 3.31}, "neighbours": {"La": "12 In at 3.31 to 3.39 Å", "Co1": "6 In (4 at 2.57 and 2 at 2.61 Å) [octahedron]", "Co2": "8 In at 2.75 Å [cube]", "In1 and In3": "1 Co at 2.57 to 2.61 Å, 4 In at 3.03 to 3.22 Å and 4 La at 3.34 to 3.39 Å", "In2": "8 In (4 at 3.22 and 4 at 3.34 Å) and 4 La at 3.33 Å [cuboctahedron]", "In4": "2 Co at 2.75 Å, 7 In (1 at 2.84 and 6 at 3.19 to 3.34 Å) and 2 La at 3.31 Å"}, "shortest_distances_of_other_pairs_Å": {"La–Co": 3.75}, "lowest_mixture_of_other_formulas": [{"formula": "LaIn3", "space_group": "P6_3/mmc", "share_of_atoms": 0.464, "formation_energy_eV_per_atom": -0.598, "structure_is_by_analogy": true}, {"formula": "LaIn6", "space_group": "P4/nbm", "share_of_atoms": 0.406, "formation_energy_eV_per_atom": -0.353, "structure_is_by_analogy": true}, {"formula": "Co", "share_of_atoms": 0.13}], "energy_above_that_mixture_meV_per_atom": 29}, "notes_on_the_results": {"notes": ["The relaxed crystal is itself among the listed phases, one from Alexandria.", "Only some starts reach its moments, and DFT often gives such a metal moments that the real one lacks, so this one's may not be real."]}, "run_times": {"relaxation_and_ground_state": ["The learned potential PET-OMat, first guess at the structure, which DFT may not use (23 atoms): 9 s on 4 vCPUs (AMD EPYC).", "r²SCAN single point (23 atoms, 16 k-points, spin-polarised): 2.1 min on 16 vCPUs (AMD EPYC).", "r²SCAN relaxation, 5 runs (spin-polarised): from 35 s to 2.4 min (both of those: 23 atoms, 64 k-points, 6 steps) on 16 vCPUs, summing to 5.2 min.", "r²SCAN single point, 13 runs: from 13 s (23 atoms, 192 k-points) to 3.0 min (46 atoms, 32 k-points, spin-polarised, light settings) on 16 vCPUs, summing to 12 min.", "r²SCAN single point, 2 runs (23 atoms): 32 s (64 k-points, light settings) and 1.9 min (16 k-points, spin-polarised) on 4 vCPUs (Intel Xeon).", "r²SCAN single point with band energies (46 atoms, 98 k-points, bands at 42 k-points, spin-polarised): 7.0 min on 16 vCPUs (Intel Xeon).", "Together these used 7.1 vCPU-hours."]}}